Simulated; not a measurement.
{"formula": "MgHf4Ir5", "space_group": "P4/mmm", "property": "Mössbauer parameters", "of": {"nucleus": "193Ir"}, "method": {"name": "r²SCAN", "program": "dft", "known_error": "These runs use's own PAW data, which differ from the ground state's."}, "notes": ["Spin–orbit coupling is left out, which can move the gradients at and beside Hf and Ir. In our tests it moved some heavy elements' by next to nothing, and Bi's in Bi₂Se₃ by over half."], "values": {"sites": {"Ir1": {"isomer_shift_mm_per_s": 1.36, "quadrupole_splitting_mm_per_s": -1.1, "Vzz_1e21_V_per_m2": -7.12, "asymmetry": 0, "Vzz_axis": "along c (towards a neighbouring Ir)"}, "Ir2": {"isomer_shift_mm_per_s": 0.75, "quadrupole_splitting_mm_per_s": -2.2, "Vzz_1e21_V_per_m2": -14.3, "asymmetry": 0, "Vzz_axis": "along c (towards a neighbouring Ir)"}, "Ir3": {"isomer_shift_mm_per_s": 1.26, "quadrupole_splitting_mm_per_s": -1.4, "Vzz_1e21_V_per_m2": -9.09, "asymmetry": 0, "Vzz_axis": "along c (towards a neighbouring Ir)"}}, "mean_isomer_shift_mm_per_s": 1.07}, "structure": {"cell": {"a": 3.325, "c": 15.37}, "sites": [["Mg", "1a", 0, 0, 0], ["Hf", "2g", 0, 0, 0.1922], ["Hf", "2g", 0, 0, 0.3982], ["Ir", "1d", 0.5, 0.5, 0.5], ["Ir", "2h", 0.5, 0.5, 0.1], ["Ir", "2h", 0.5, 0.5, 0.299]], "relaxed_in": "r²SCAN", "starting_structure": "a calculated one from the Alexandria database"}, "ground_state": {"method": "r²SCAN", "program": "dft", "energy_above_hull_meV_per_atom": 75, "magnetic_order": "none"}, "notes_on_the_results": {"notes": ["The parameters are for atoms at rest. Velocities are for the γ ray of 73 keV. The splitting has the sign of eQVzz, for the ground level's tabulated quadrupole moment Q of +751 mb (Stone, IAEA, INDC(NDS)-0833, 2021). A site's number counts its element's sites in the structure's order.", "By Löwdin's projections in the DFT code, Ir1's d orbitals hold 8.01 electrons, and dxy + dx²−y² − (dxz + dyz)/2 − dz² is +0.10, with z along the axis of Vzz; Ir2's d orbitals hold 8.22 electrons, and dxy + dx²−y² − (dxz + dyz)/2 − dz² is +0.05, with z along the axis of Vzz; Ir3's d orbitals hold 8.01 electrons, and dxy + dx²−y² − (dxz + dyz)/2 − dz² is +0.10, with z along the axis of Vzz. These counts move charge from anions to cations, so they compare only between sites with like neighbours, and to about 0.03 electron. A positive imbalance makes Vzz more positive, but uneven p orbitals, which aren't counted, often outweigh it.", "The isomer shift is against Ir metal, from the density at the nucleus by a straight line that is fitted to the measured shifts of 7 sites. So few sites make the known error itself unsure, and five of them are complex ions, which we calculated in salts of our own choice."]}, "run_times": {"this_property": ["r²SCAN single point with electric field gradients (10 atoms, 2,352 k-points): 3.6 min on 4 vCPUs (Intel Xeon).", "r²SCAN single point with electric field gradients on a coarser k-mesh as a check (10 atoms, 1,176 k-points): 48 s on 4 vCPUs (Intel Xeon).", "r²SCAN single point (10 atoms, 512 k-points): 60 s on 4 vCPUs (Intel Xeon).", "Together these used 22 vCPU-minutes."]}}